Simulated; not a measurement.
{"formula": "NbVP", "space_group": "Pnma", "property": "dilute substitutional solute", "of": {"solute": "Mn"}, "method": {"name": "r²SCAN supercell, relaxed in a fixed cell and corrected for its strain", "program": "dft", "known_error": "In pure non-magnetic metals, plain r²SCAN missed 22 measured heats of solution by 0.13 eV on average and up to 0.5, 32 changes of volume by 0.6 Å³ and up to 3.8, with transition metals' the worst, and 18 bindings with a vacancy by 0.07 eV and up to 0.2, and all three heats at saturation were 0.3 to 0.7 eV too high; no compound was checked."}, "notes": ["One atom of Mn took the place of one of V or Nb or P in a supercell of 48 atoms that repeats every 9.3 Å, and the atoms were relaxed in the fixed cell. Each of three unlike sites was calculated."], "values": {"replaces": "V", "heat_of_solution_from_its_element_eV": -0.23, "chemical_potential_of_the_replaced_atom_for_that_heat_from_its_element_eV": -0.76, "heat_of_solution_at_saturation_eV": 0.13, "change_of_volume_Å3_per_solute_atom": -0.6, "solute_moment_μB": 2.7}, "structure": {"cell": {"a": 6.39, "b": 3.403, "c": 7.693}, "sites": [["Nb", "4c", 0.039, 0.25, 0.1679], ["V", "4c", 0.1361, 0.25, 0.5573], ["P", "4c", 0.2604, 0.25, 0.8605]], "relaxed_in": "r²SCAN", "starting_structure": "a calculated one from the Materials Project"}, "ground_state": {"method": "r²SCAN", "program": "dft", "energy_above_hull_meV_per_atom": 0, "magnetic_order": "none"}, "notes_on_the_results": {"notes": ["Its heat of solution on V is −0.23 eV, counted from antiferromagnetic δ-Mn (space group Im-3m, lower in r²SCAN than its usual form), so dissolving it gives off heat. That is for the growth of the host that favours the solute most, with a chemical potential, counted from the element at 0 K, of −0.76 eV for V, in equilibrium with solid NbP from the Materials Project. The heat would be 0.08 eV on Nb and 0.26 eV on P, in the growth that favours each. So those differences needn't be site preferences. The Mn prefers the site of V to that of Nb by 0.72 eV where the host is grown poorest in V, the site of V to that of Nb by 0.31 eV where it is poorest in Nb, and the site of P to that of V by 0.09 eV where it is poorest in P. At saturation the heat on V is 0.13 eV, with chemical potentials, counted from the elements at 0 K, of −0.03 eV for Mn and −0.42 eV for V, in equilibrium with solid NbMnP from the Materials Project. The higher the heat at saturation, the less dissolves.", "With the Mn on V, relaxing moves the nearest atoms: 4 P by 0.03 Å inwards on average; 2 V by 0.04 Å outwards; 2 Nb by 0.01 Å outwards. The Mn ends 0.03 Å off the site, and as nearest neighbours has 4 P at 2.34 to 2.46 Å, 2 V at 2.64 Å and 2 Nb at 2.81 Å. By the cell's stress and the host's bulk modulus, each atom of Mn would shrink the crystal by 0.6 Å³, or 4% of a mean atom's volume. The Mn has a moment of 2.73 μB. A real solute's may fluctuate or be screened, which this calculation can't show, and its size and heat depend on it. The cell has a net moment of 3.11 μB, along the solute's.", "On Nb the Mn would change the volume by −1.6 Å³, has a moment of 3.52 μB, and has 5 P at 2.50 to 2.77 Å and 6 V at 2.84 to 3.07 Å. On P it would change the volume by +2.9 Å³, has a moment of 2.25 μB, and has 4 V at 2.39 to 2.53 Å and 5 Nb at 2.59 to 2.80 Å.", "No site between the atoms was calculated. Each cell was relaxed again after the Mn had been pushed 0.3 Å off its place, so that no symmetry could hold it. That gained no more than 0.02 eV. A lower form may still have been missed. Zero-point motion and the entropy of vibrations are left out."]}, "run_times": {"this_property": ["Choice of a supercell: 3 s on 16 vCPUs (AMD EPYC).", "r²SCAN single point, 9 runs: from 11 s (12 atoms, 864 k-points) to 5.0 min (48 atoms, 6×6×6 k-mesh, spin-polarised) on 16 vCPUs (AMD EPYC), summing to 16 min.", "r²SCAN relaxation in a fixed cell, 12 runs (48 atoms, 3×3×3 k-mesh): from 24 s (4 steps) to 2.4 min (spin-polarised, 7 steps) on 16 vCPUs (AMD EPYC), summing to 14 min.", "Together these used 8.0 vCPU-hours.", "Its runs, timed or not, include those on the perfect crystal, but not any shared ones behind its elements' energies and its competing phases."]}}